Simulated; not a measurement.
{"formula": "WPtAu", "space_group": "P4/nmm", "property": "relaxed structure and formation energy", "method": {"name": "r²SCAN", "program": "our DFT code", "known_error": "On alloys and other crystals with few anions or none in our tests, it missed measured formation enthalpies by 0.05 eV per atom and volumes by 1.5% on average. Its competing phases and elements may have used any of our builds. Put on one zero, their energies agreed within 0.13 meV per atom in nine of ten, but about one magnetic run in fifty ended in another state."}, "notes": ["A learned potential took the relaxation's first steps, and DFT finished it. No distortion of lower symmetry was looked for, except any that an order of spins or orbitals brings, so the crystal may be unstable against one.", "The values with spin–orbit coupling rest on a further run, with no atom moved. All the others leave it out. In our tests on six compounds, our DFT code and VASP differed by 0.01 eV per atom on average in the coupling's effect on the formation energy.", "The hull is built from a list of measured and predicted phases of these elements, in the same method. Most of those were relaxed by a learned potential and then loosely by DFT, which in a few left the potential's cell as it was.", "In our tests the cohesive energies of 22 transition metals missed by 0.4 eV per atom on average, and a compound carries its elements' errors in proportion.", "The states at the Fermi level are averaged over about 0.1 eV.", "The formation energy is relative to bcc W, fcc Pt and fcc Au.", "Our list of phases has no other structure of this formula, so none was compared."], "values": {"formation_energy_eV_per_atom": -0.115, "energy_above_hull_meV_per_atom": 59, "cohesive_energy_eV_per_atom": 5.81, "band_gap_eV": 0.0, "states_at_fermi_level_per_eV_per_atom": 0.41, "unenhanced_sommerfeld_coefficient_mJ_per_K2_per_mol_of_atoms": 0.98, "density_g_per_cm3": 19.68, "volume_Å3_per_atom": 16.2, "magnetic_order": "none", "formation_energy_with_spin_orbit_eV_per_atom": -0.099, "band_gap_with_spin_orbit_eV": 0.0, "states_at_fermi_level_with_spin_orbit_per_eV_per_atom": 0.46, "dimensions_of_bonding": 3, "is_polar": false, "nearest_neighbours_Å": {"W–Pt": 2.71, "Au–Au": 2.79}, "neighbours": {"W": "4 Pt at 2.71 Å and 8 W (4 at 2.79 and 4 at 2.92 Å) [cuboctahedron]", "Pt": "4 W at 2.71 Å, 4 Pt at 2.79 Å and 4 Au at 2.95 Å [cuboctahedron]", "Au": "8 Au (4 at 2.79 and 4 at 2.98 Å) and 4 Pt at 2.95 Å [cuboctahedron]"}, "lowest_mixture_of_other_formulas": [{"formula": "WPt2", "space_group": "Immm", "share_of_atoms": 0.5, "formation_energy_eV_per_atom": -0.348, "structure_is_from": "the Materials Project"}, {"formula": "Au", "share_of_atoms": 0.333}, {"formula": "W", "share_of_atoms": 0.167}], "energy_above_that_mixture_meV_per_atom": 59}, "structure": {"origin_choice": 2, "cell": {"a": 2.789, "c": 12.497}, "sites": [["W", "2c", 0.25, 0.25, 0.0863], ["Pt", "2c", 0.25, 0.25, 0.7653], ["Au", "2c", 0.25, 0.25, 0.4105]], "relaxed_in": "r²SCAN", "before_relaxation": {"source": "a calculated one from the Alexandria database", "space_group": "P4/nmm", "origin_choice": 2, "cell": {"a": 2.828, "c": 12.44}, "sites": [["W", "2c", 0.25, 0.25, 0.0865], ["Pt", "2c", 0.25, 0.25, 0.7653], ["Au", "2c", 0.25, 0.25, 0.4108]]}}, "notes_on_the_results": {"notes": ["No lower state came from starting with parallel spins."]}, "run_times": {"relaxation_and_ground_state": ["The learned potential PET-MAD, first guess at the structure, which DFT may not use (6 atoms): 14 s on 4 vCPUs (AMD EPYC).", "Our DFT code, r²SCAN single point, 5 runs (6 atoms): from 7 s (324 k-points, light settings) to 13 s (900 k-points) on 4 vCPUs (AMD EPYC), summing to 54 s.", "Our DFT code, r²SCAN relaxation (6 atoms, 507 k-points, 5 steps): 17 s on 4 vCPUs (AMD EPYC).", "Our DFT code, r²SCAN relaxation (6 atoms, 900 k-points, 5 steps): 9 s on 16 vCPUs (AMD EPYC).", "Our DFT code, r²SCAN single point with band energies (6 atoms, 484 k-points, bands at 242 k-points): 18 s on 4 vCPUs (AMD EPYC).", "Our DFT code, r²SCAN single point with density of states (6 atoms, 363 k-points, 2,904-point k-mesh for the density of states): 14 s on 4 vCPUs (AMD EPYC).", "Our DFT code, r²SCAN+SOC single point with density of states (6 atoms, 363 k-points, 2,904-point k-mesh for the density of states): 20 s on 16 vCPUs (AMD EPYC).", "Together these used 16 vCPU-minutes."]}}